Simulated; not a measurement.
{"formula": "Tl2Ni3PtS6", "space_group": "P-3m1", "property": "spin–orbit splittings at the band edges", "method": {"name": "r²SCAN with spin–orbit coupling", "program": "dft", "known_error": "In our tests on 11 semiconductors with no atom heavier than tellurium, r²SCAN's split-off energies were typically 5% under the measured ones (in Carrier and Wei, arXiv:cond-mat/0403409), while its gaps are usually too narrow, and its spin splittings have had only one test against measurement (Sakano et al., arXiv:1205.3005)."}, "notes": ["The bands, and so the gap, were made self-consistent with spin–orbit coupling, with no atom moved.", "The crystal has an inversion, which with time reversal keeps every level twofold, so no band's spins are split."], "caution": "The crystal's structure or ground state is in some doubt; see the notes after the results.", "structure": {"cell": {"a": 6.861, "c": 6.024}, "sites": [["Tl", "2d", "1/3", "2/3", 0.369], ["Ni", "3e", 0.5, 0, 0], ["Pt", "1a", 0, 0, 0], ["S", "6i", 0.1775, 0.8225, 0.8168]], "relaxed_in": "r²SCAN", "starting_structure": "a calculated one from the Open Quantum Materials Database"}, "values": {"r²SCAN_gap_without_the_coupling_eV": 0.54, "r²SCAN_gap_with_the_coupling_eV": 0.52, "valence_top_at": "M", "conduction_bottom_at": "H", "valence_spin_splitting_meV": 0, "valence_spin_splitting_coefficient_α_eV_Å": 0, "conduction_spin_splitting_meV": 0, "conduction_spin_splitting_coefficient_α_eV_Å": 0}, "ground_state": {"method": "r²SCAN", "program": "dft", "energy_above_hull_meV_per_atom": 7, "magnetic_order": "none"}, "notes_on_the_results": {"notes": ["Without the coupling, neither edge is a threefold level that lies clear of the other bands, so no split-off energy is given.", "The remaining notes are on the crystal's structure and ground state.", "Without spin–orbit coupling, a narrow gap in r²SCAN of a compound of Sb, Te, Hg or Tl can be too wide as well as too narrow."]}, "run_times": {"this_property": ["r²SCAN+SOC single point with band energies (12 atoms, 80 k-points, with a search for the band edges over many further k-points): 29 s on 16 vCPUs (Intel Xeon)."]}}